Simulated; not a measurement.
{"what": "The least recoil energy that knocks S off a surface, as in sputtering and in the ion step of plasma atomic layer etching", "surface": "bare Mo(110), then modified (added S: 3 in the cell, or 3.6 per nm²)", "kick": "It's given to the S atom, along the outward normal.", "series": "Other records change the material, its ending, the modifier, its coverage, the kicked atoms or the angle.", "method": "Born–Oppenheimer molecular dynamics in plane-wave PAW DFT, with r²SCAN in VASP, a cutoff of 400 eV and no dipole correction. It has a shifted 2×2 mesh, Gaussian smearing of 0.2 eV, whose free energy it follows, and the PAW files Mo and S.", "search": "The kicked atoms are given one common velocity, and the rest start still, at 0 K. Velocity Verlet moves them on VASP's forces, with no thermostat and a time step that keeps each move under about 0.1 Å. As bonds stretch, the electrons are solved again from spin-polarised starts, and a lower state is taken. A trial near the threshold then goes back to about where that state became the lower. The energy that it still gains is added to the outward motion of the kicked atoms and their ligands. A trial ends once the leading atom has turned back, or has come clear, with whatever it carries, by 2.5 Å more than the covalent radii's sum and at least 4 Å, or by 0.8 Å less once it's over the whole slab and pulled by under 0.2 eV/Å. One that does neither in 1.6 ps or 700 steps, or that nears the slab's next image, counts as not leaving. One that is clear counts as leaving if it has energy to spare. That is its kinetic energy along the normal, less the binding that remains and the numerical drift of the total energy, of which a hot molecule, or one with atoms that weren't kicked, is charged only its rise's share. The binding comes from the slab and the fragment calculated apart, each neutral and as it stands. Kicks are tried until one that takes it off and one that doesn't lie within 6%. That assumes that a stronger kick never does less, which can fail where the atom runs into others or can take them with it. Where that seemed likely, a weaker kick was tried too.", "limits": "This is one site and one direction, and counts only the first flight. What leaves is taken to be neutral, and the electrons stay in their lowest state that was found. Their total spin is free to change, which a real flight may be too quick for, and would then cost more. There are no vibrations, which would spread the threshold, and no spin–orbit coupling, which would lower it for a heavy open-shell atom. It isn't the ion energy at which sputtering begins, since an ion passes on only part of its energy, and that has to be turned outwards.", "check_against_measurements": "Three thresholds in r²SCAN were checked against electron-beam damage. A threshold's largest part is the energy to free an atom, which was checked by 24 elements' cohesive energies, without zero-point or spin–orbit terms. In r²SCAN those are a mean of 0.36 eV (6%) off, and the differences between elements 0.51 eV (25%), of which 94% have the right sign. The three thresholds meet the marks that were set beforehand, but those differences miss theirs, of 20%, so a comparison between elemental solids is rough. Its bonds to other elements weren't checked.", "slab": "Mo₆₀S₃, over 84 Å². The slab was cut from the bulk crystal, with 5 atomic layers. The lowest 2 are held at the bulk's places. The modified layer is the lowest, in r²SCAN+rVV10 in our DFT code, of those that learned potentials proposed after 7,498 trial structures. A plasma leaves a layer that is less ordered, and often thicker. Its lattice is r²SCAN+rVV10's, from our DFT code. Its free atoms were relaxed in r²SCAN in VASP, to a largest force of 0.03 eV/Å.", "threshold_in_r²SCAN": {"eV": 6.87, "between_eV": [6.689, 7.057], "found": "as the middle of those two kicks, to within 2.7%", "the_S_leaves_just_above_it_as": "S", "ratio_to_the_frozen_removal_energy": 1.04}, "the_kicked_atoms": {"about": "In r²SCAN, before the kick. Bonds are judged by distance, up to 1.25 times the covalent radii's sum, but none is counted between a compound's cations, and only one for an H on a non-metal. Bader's charges scatter by about 0.1 e between like atoms.", "kicked_mass_Da": 32.1, "depth_of_the_S_under_the_highest_atom_Å": 0.0, "bonds_to_the_rest_Å": {"S–Mo": [2.38, 2.38, 2.78, 2.82]}, "Bader_charges_e": {"the_kicked_S": -0.83, "mean_of_the_atoms_that_hold_it": {"Mo": 0.14}}}, "frozen_removal_energy": {"about": "The energy to take the kicked atoms far away with every atom frozen, theirs and the slab's, as single points on the r²SCAN structure. The slab and the free atoms are each neutral, and each the lowest that a few starting spins led to. The other methods start from r²SCAN's electronic states, and only rVV10 has long-range dispersion. Nothing relaxes, so it's more than a desorption energy.", "eV": {"r²SCAN": 6.59, "r²SCAN+rVV10": 6.79, "PBEsol": 7.01, "RPBE": 5.99}, "the_methods": "agree that it costs energy", "spread_eV": 1.02, "spread_%_of_r²SCAN's": 15.5, "moments_in_r²SCAN_μB": {"free S": 2, "the slab that is left": 0.02}}, "trials_in_r²SCAN": [{"kick_eV": 6.689, "outcome": "the S turned back", "after_fs": 192, "steps_calculated": 60, "highest_rise_Å": 2.7, "gained_by_changes_of_spin_state_eV": 0.01, "drift_of_the_total_energy_%_of_the_kick": -0.6}, {"kick_eV": 7.057, "outcome": "S leaves", "after_fs": 106, "steps_calculated": 40, "highest_rise_Å": 3.06, "kinetic_energy_along_the_normal_eV": 0.34, "binding_that_remains_eV": 0.15, "spare_eV": 0.18, "gained_by_changes_of_spin_state_eV": 0.01, "drift_of_the_total_energy_%_of_the_kick": 0.2}, {"kick_eV": 9.523, "outcome": "S leaves", "after_fs": 64, "steps_calculated": 40, "highest_rise_Å": 3.3, "kinetic_energy_along_the_normal_eV": 2.8, "binding_that_remains_eV": 0.11, "spare_eV": 2.77, "gained_by_changes_of_spin_state_eV": 0.02, "drift_of_the_total_energy_%_of_the_kick": -0.8}], "the_slowest_flight_that_left": {"about": "In r²SCAN, after the kick of 7.057 eV. The rise, the kinetic energy and the pull are along the normal, for the centre of mass of the kicked atoms with any ligands that hung on them, less any that have broken away. Their moment is that within the PAW spheres, which hold only part of it.", "columns": ["fs", "rise_Å", "kinetic_energy_eV", "the_cell's_potential_energy_eV", "pull_back_eV_per_Å", "moment_μB"], "rows": [[8.44, 0.53, 5.77, 1.28, 3.88, 0.0], [18.48, 1.06, 3.59, 3.4, 4.03, 0.0], [31.91, 1.58, 1.73, 5.16, 3.01, 0.0], [47.54, 2.02, 1.0, 5.86, 1.2, 0.79], [71.92, 2.53, 0.54, 6.38, 0.61, 0.94], [101.64, 3.0, 0.35, 6.61, 0.21, 0.99]], "hardest_pull_eV_per_Å": 4.23, "at_a_rise_of_Å": 0.8, "as_S_comes_clear": {"angle_from_the_normal_deg": 0, "kinetic_energy_of_its_sideways_motion_eV": 0.0, "kinetic_energy_of_the_slab_eV": 0.13, "largest_move_of_an_atom_of_the_slab_Å": 0.2}}, "least_energy_of_a_particle_that_could_give_the_kick": {"about": "By the kinematics of one elastic head-on collision, from the r²SCAN threshold. They hold only for one direct hit from behind the atom, as by an electron that has crossed a thin foil, and aren't thresholds for a plasma's ions.", "an_ion_eV": {"He": 17.4, "Ne": 7.25, "Ar": 6.96, "Kr": 8.59, "Xe": 10.9}, "an_electron_keV": 92.1}, "tests_of_the_method": {"The frozen removal energy in r²SCAN on a shifted 4×4 mesh": {"eV": 6.57, "difference_eV": -0.02, "difference_%": -0.2}, "The frozen removal energy in r²SCAN with harder or semicore PAW files at 600 eV": {"eV": 6.63, "difference_eV": 0.05, "difference_%": 0.7}}, "structure": {"about": "In Å, with atoms counted from 0.", "cell": [[10.428, 0.0, 0.0], [-3.792, 8.044, 0.0], [0.0, 0.0, 24.5]], "symbols": ["Mo", "Mo", "Mo", "Mo", "Mo", "Mo", "Mo", "Mo", "Mo", "Mo", "Mo", "Mo", "Mo", "Mo", "Mo", "Mo", "Mo", "Mo", "Mo", "Mo", "Mo", "Mo", "Mo", "Mo", "Mo", "Mo", "Mo", "Mo", "Mo", "Mo", "Mo", "Mo", "Mo", "Mo", "Mo", "Mo", "Mo", "Mo", "Mo", "Mo", "Mo", "Mo", "Mo", "Mo", "Mo", "Mo", "Mo", "Mo", "Mo", "Mo", "Mo", "Mo", "Mo", "Mo", "Mo", "Mo", "Mo", "Mo", "Mo", "Mo", "S", "S", "S"], "positions": [[-0.474, 4.692, 2.0], [0.0, 7.373, 2.0], [1.422, 0.67, 2.0], [1.896, 3.352, 2.0], [2.37, 6.033, 2.0], [4.266, 2.011, 2.0], [4.74, 4.692, 2.0], [5.214, 7.373, 2.0], [6.636, 0.67, 2.0], [7.11, 3.352, 2.0], [-2.844, 6.033, 2.0], [-0.948, 2.011, 2.0], [0.948, 5.362, 4.223], [5.214, 0.0, 4.223], [2.844, 1.341, 4.223], [3.318, 4.022, 4.223], [3.792, 6.703, 4.223], [5.688, 2.681, 4.223], [6.162, 5.362, 4.223], [0.0, 0.0, 4.223], [8.058, 1.341, 4.223], [-1.896, 4.022, 4.223], [-1.422, 6.703, 4.223], [0.474, 2.681, 4.223], [2.368, 6.031, 6.465], [6.638, 0.662, 6.434], [4.269, 2.013, 6.465], [4.738, 4.701, 6.434], [3.792, 6.704, 8.674], [8.059, 1.34, 8.722], [5.688, 2.68, 8.62], [6.162, 5.362, 8.725], [5.297, 7.408, 10.828], [-0.94, 1.994, 10.845], [7.029, 3.314, 10.828], [-2.85, 6.049, 10.849], [7.107, 3.35, 6.465], [11.378, -2.019, 6.434], [9.008, -0.669, 6.465], [9.477, 2.019, 6.434], [8.532, 4.022, 8.675], [12.799, -1.341, 8.722], [10.428, -0.001, 8.62], [10.902, 2.68, 8.725], [10.037, 4.727, 10.828], [3.799, -0.687, 10.845], [11.769, 0.633, 10.828], [1.89, 3.368, 10.849], [8.055, 8.713, 6.465], [12.326, 3.343, 6.434], [9.956, 4.694, 6.465], [10.425, 7.382, 6.434], [9.48, 9.385, 8.674], [13.747, 4.021, 8.723], [11.376, 5.361, 8.62], [11.85, 8.043, 8.725], [10.984, 10.09, 10.828], [4.747, 4.675, 10.846], [12.718, 5.995, 10.828], [2.838, 8.731, 10.848], [13.263, 1.359, 12.525], [8.518, 4.051, 12.526], [3.772, 6.745, 12.526]], "held_atoms": [0, 1, 2, 3, 4, 5, 6, 7, 8, 9, 10, 11, 12, 13, 14, 15, 16, 17, 18, 19, 20, 21, 22, 23], "kicked_atoms": [60], "direction_of_the_kick": [0, 0, 1], "moves_of_over_0.2_Å_by_the_end_of_the_trial_at_7.057_eV": {"S 60": [0.0, 0.01, 3.06]}}, "run_times": ["r²SCAN relaxation in VASP (63 atoms): 1,492 s on 32 vCPUs (Intel Xeon).", "single point in VASP (r²SCAN), 8 runs (62 to 63 atoms): 292 to 1,680 s each on 32 vCPUs (AMD EPYC, Intel Xeon).", "single points of a free atom or molecule in VASP, in several spin states (r²SCAN), 2 runs (1 atoms): 97 to 117 s each on 16 vCPUs (AMD EPYC, Intel Xeon).", "a leg of a r²SCAN trajectory in VASP, 9 runs (63 atoms): 3,860 to 8,859 s each on 32 vCPUs (AMD EPYC, Intel Xeon).", "single points in VASP (r²SCAN, r²SCAN+rVV10, PBEsol, RPBE), 2 runs (62 to 63 atoms): 314 to 366 s each on 32 vCPUs (AMD EPYC, Intel Xeon).", "single points of a free atom or molecule in VASP, in several spin states (r²SCAN, r²SCAN+rVV10, PBEsol, RPBE) (1 atoms): 101 s on 16 vCPUs (AMD EPYC).", "r²SCAN single point in VASP, with Bader's charges by critic2 (63 atoms): 297 s on 32 vCPUs (AMD EPYC)."]}